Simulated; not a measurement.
{"formula": "Na2LiTiF6", "space_group": "P2_1/c", "property": "relaxed structure and formation energy", "method": {"name": "r²SCAN+U (U = 1.4 eV on Ti)", "program": "dft", "known_error": "On oxides and halides with a U in our tests, it missed measured formation enthalpies by 0.03 eV per atom and volumes by 1% on average. Its competing phases and elements may have used any of our builds. Put on one zero, their energies agreed within 0.13 meV per atom in nine of ten, but about one magnetic run in fifty ended in another state."}, "notes": ["A learned potential took the relaxation's first steps, and DFT finished it. No distortion of lower symmetry was looked for, except any that an order of spins or orbitals brings, so the crystal may be unstable against one.", "The hull is built from a list of measured and predicted phases of these elements, in the same method. Most of those were relaxed by a learned potential and then loosely by DFT, which in a few left the potential's cell as it was.", "The energies of the metals with a U, and of O₂, F₂ and Cl₂, each have a shift that is fitted to measured formation enthalpies.", "In our tests on fluorides of Cr and Co, the method favoured the metal's higher valence by about 0.2 eV per metal atom, which bears on the energy above the hull.", "A label such as F1 counts that element's sites, in the structure's order.", "The formation energy is relative to bcc Na, bcc Li, Ti's fitted energy and F₂'s fitted energy.", "In our tests on five chlorides and bromides, the gap in r²SCAN with a U was up to 1.5 eV too narrow. We have tested no fluoride, whose gap may be several eV too narrow.", "r²SCAN+U can choose the wrong magnetic order, or give one to a crystal that really has none.", "A U can give moments to a compound with one d electron that really has none, as it does the metal SrVO₃, and VO₂, whose ions really pair."], "caution": "Some of these results are doubtful; see the notes after them.", "values": {"formation_energy_eV_per_atom": -3.336, "energy_above_hull_meV_per_atom": 4, "band_gap_eV": 2.04, "gap_is_direct": false, "least_direct_gap_eV": 2.06, "density_g_per_cm3": 3.14, "volume_Å3_per_atom": 11.36, "magnetic_order": "ferromagnetic", "kind_of_order_is_decided_in_this_method": false, "net_moment_μB_per_formula_unit": 1.0, "dimensions_of_bonding": 3, "is_polar": false, "nearest_neighbours_Å": {"Ti–F": 1.94, "Li–F": 2.0, "Na–F": 2.27}, "neighbours": {"Na": "8 F at 2.27 to 2.83 Å [1 more F at 3.18 Å]", "Li": "6 F (2 at 2.00, 2 at 2.04 and 2 at 2.08 Å) [LiF₆ octahedron]", "Ti": "6 F (2 at 1.94, 2 at 1.99 and 2 at 2.00 Å) [TiF₆ octahedron]", "F1": "1 Li at 2.00 Å, 1 Ti at 2.00 Å and 3 Na (1 at 2.29, 1 at 2.53 and 1 at 2.64 Å)", "F2": "1 Ti at 1.94 Å, 1 Li at 2.08 Å and 3 Na (1 at 2.31, 1 at 2.49 and 1 at 2.83 Å)", "F3": "1 Ti at 1.99 Å, 1 Li at 2.04 Å and 2 Na at 2.27 and 2.32 Å"}, "shortest_distances_of_other_pairs_Å": {"Na–Li": 3.06, "Na–Ti": 3.13, "Na–Na": 3.71, "Li–Ti": 3.84}, "lowest_mixture_of_other_formulas": [{"formula": "Na3TiF6", "space_group": "P2_1/c", "share_of_atoms": 0.5, "formation_energy_eV_per_atom": -3.308, "structure_is_from": "the Materials Project"}, {"formula": "NaTiF4", "space_group": "Pbcn", "share_of_atoms": 0.3, "formation_energy_eV_per_atom": -3.501, "structure_is_from": "the Materials Project"}, {"formula": "LiF", "space_group": "Fm-3m", "share_of_atoms": 0.2, "formation_energy_eV_per_atom": -3.182, "structure_is_from": "the Materials Project"}], "energy_above_that_mixture_meV_per_atom": 4}, "structure": {"cell": {"a": 5.347, "b": 5.503, "c": 9.265, "beta": 123.58}, "sites": [["Na", "4e", 0.2263, 0.0604, 0.7434], ["Li", "2a", 0, 0, 0], ["Ti", "2d", 0.5, 0, 0.5], ["F", "4e", 0.1466, 0.2003, 0.4478], ["F", "4e", 0.2533, 0.7121, 0.4409], ["F", "4e", 0.3556, 0.0351, 0.2513]], "relaxed_in": "r²SCAN+U (U = 1.4 eV on Ti)", "before_relaxation": {"source": "a calculated one from the Open Quantum Materials Database", "space_group": "P2_1/c", "cell": {"a": 5.236, "b": 5.429, "c": 9.144, "beta": 124.57}, "sites": [["Na", "4e", 0.2301, 0.0643, 0.7482], ["Li", "2a", 0, 0, 0], ["Ti", "2d", 0.5, 0, 0.5], ["F", "4e", 0.139, 0.1962, 0.4488], ["F", "4e", 0.2576, 0.6982, 0.4455], ["F", "4e", 0.3548, 0.0314, 0.2498]]}}, "notes_on_the_results": {"notes": ["The lowest orders that were compared lie within 1 meV per magnetic atom of each other, so in this method the crystal would order only below about 10 K, if at all, unless other pairs of spins couple more strongly.", "Through its 8 F, Na shares faces with 1 Li and 1 Ti, edges with 4 Na, 2 Li and 2 Ti, and corners with 6 Na, 1 Li and 1 Ti. Through its 6 F, Li shares faces with 2 Na, edges with 4 Na, and corners with 2 Na and 6 Ti. Through its 6 F, Ti shares faces with 2 Na, edges with 4 Na, and corners with 2 Na and 6 Li.", "Another structure of this formula, one from the Materials Project in space group Immm, lies 61 meV per atom above the crystal.", "The magnetic order is undecided, since the lowest states are too close to rank with confidence.", "The gap depends on the order: in r²SCAN+U and on the same k-points, another state, with opposed spins and no net moment, has a gap that is 0.05 eV wider.", "Occupations of the d shells' natural orbitals, out of 1 for each spin, with U = 1.4 eV on Ti: Ti, majority 0.99, 0.20, 0.17, 0.10 × 2 and minority 0.18, 0.17, 0.09 × 2, 0.07.", "The electrons with a U may settle in several states, and this is the lowest that a search found in this cell.", "The band gap is indirect, from Γ to the zone-boundary point k = (0.5, 0, 0). Both edges of the gap belong to the majority spin. The least direct gap within one spin lies at Γ. Here k is in the reciprocal axes of the conventional cell."]}, "run_times": {"relaxation_and_ground_state": ["The learned potential PET-MAD, first guess at the structure, which DFT may not use (20 atoms): 27 s on 4 vCPUs (Intel Xeon).", "r²SCAN+U single point, 13 runs: from 10 s (20 atoms, 30 k-points, light settings) to 49 s (20 atoms, 48 k-points, spin-polarised) on 4 vCPUs (Intel Xeon), summing to 5.3 min.", "r²SCAN+U single point, 6 runs (spin-polarised): from 10 s (40 atoms, 18 k-points, light settings) to 56 s (20 atoms, 168 k-points) on 16 vCPUs (Intel Xeon), summing to 2.5 min.", "r²SCAN+U search for the lowest filling of the orbitals, 2 runs (20 atoms, 12 k-points, spin-polarised, light settings): 20 s to 2.9 min each on 4 vCPUs (Intel Xeon).", "r²SCAN+U relaxation (20 atoms, 48 k-points, spin-polarised, 10 steps): 49 s on 16 vCPUs (Intel Xeon).", "r²SCAN+U single point with band energies, 2 runs (20 atoms, 168 k-points, spin-polarised): 26 s (bands at 21 k-points) and 30 s (bands at 97 k-points) on 16 vCPUs (Intel Xeon).", "Together these used 1.7 vCPU-hours."]}}